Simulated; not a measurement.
{"formula": "KSb(NO3)F3", "space_group": "Pbca", "property": "relaxed structure and formation energy", "method": {"name": "r²SCAN", "program": "dft", "known_error": "On oxides and halides in our tests, it missed measured formation enthalpies by 0.07 eV per atom and volumes by 1% on average. Its competing phases and elements may have used any of our builds. Put on one zero, their energies agreed within 0.13 meV per atom in nine of ten, but about one magnetic run in fifty ended in another state."}, "notes": ["A learned potential took the relaxation's first steps, and DFT finished it. No distortion of lower symmetry was looked for, except any that an order of spins or orbitals brings, so the crystal may be unstable against one.", "The values with spin–orbit coupling rest on a further run, with no atom moved. All the others leave it out.", "The hull is built from a list of measured and predicted phases of these elements, in the same method. Most of those were relaxed by a learned potential and then loosely by DFT, which in a few left the potential's cell as it was.", "A label such as O1 counts that element's sites, in the structure's order.", "Our list of phases has no other structure of this formula, so none was compared.", "The gap in r²SCAN is typically 20 to 30% too narrow, by our tests."], "values": {"formation_energy_eV_per_atom": -1.706, "energy_above_hull_meV_per_atom": 115, "cohesive_energy_eV_per_atom": 3.86, "band_gap_eV": 3.71, "gap_is_direct": false, "least_direct_gap_eV": 3.73, "density_g_per_cm3": 3.33, "volume_Å3_per_atom": 15.49, "magnetic_order": "none", "formation_energy_with_spin_orbit_eV_per_atom": -1.701, "band_gap_with_spin_orbit_eV": 3.71, "least_direct_gap_with_spin_orbit_eV": 3.73, "dimensions_of_bonding": 3, "is_polar": false, "nearest_neighbours_Å": {"N–O": 1.24, "Sb–F": 1.95, "K–F": 2.7}, "neighbours": {"K": "7 F (6 at 2.70 to 2.91 and 1 at 3.27 Å) and 2 O at 2.91 and 2.94 Å [1 more F at 3.40 Å]", "Sb": "3 F (2 at 1.95 and 1 at 1.99 Å) and 1 O at 2.49 Å [SbF₃O, all to one side, with angles of 76 to 153°; 2 more O at 2.83 to 2.91 Å]", "N": "3 O (2 at 1.24 and 1 at 1.28 Å)", "O1 and O3": "1 N at 1.24 Å and 1 K at 2.91 to 2.94 Å", "O2": "1 N at 1.28 Å and 1 Sb at 2.49 Å (N–O–Sb 110°)", "F1": "1 Sb at 1.99 Å and 3 K (1 at 2.70, 1 at 2.82 and 1 at 3.27 Å)", "F2 and F3": "1 Sb at 1.95 Å and 2 K at 2.71 to 2.91 Å"}, "shortest_distances_of_other_pairs_Å": {"K–N": 3.32, "K–Sb": 3.76}, "lowest_mixture_of_other_formulas": [{"formula": "K2Sb2OF10", "space_group": "P2_1/c", "share_of_atoms": 0.5, "formation_energy_eV_per_atom": -2.691, "structure_is_by_analogy": true}, {"formula": "KNO3", "space_group": "Pnma", "share_of_atoms": 0.178, "formation_energy_eV_per_atom": -1.059, "structure_is_from": "the Materials Project"}, {"formula": "KSb5O13", "space_group": "P2_1/m", "share_of_atoms": 0.169, "formation_energy_eV_per_atom": -1.573, "structure_is_from": "the Materials Project"}, {"formula": "N2O4", "space_group": "Im-3", "share_of_atoms": 0.117, "formation_energy_eV_per_atom": -0.176, "structure_is_from": "the Materials Project"}, {"formula": "N2", "space_group": "Pa-3", "share_of_atoms": 0.037, "formation_energy_eV_per_atom": -0.016, "structure_is_from": "the Materials Project"}], "energy_above_that_mixture_meV_per_atom": 115}, "measured": ["Measured at an unlisted temperature: a = 7.861 Å, b = 18.092 Å and c = 7.911 Å (Bourgault et al., Journal of Fluorine Chemistry, 1981; COD 1008059). The relaxed volume is 0.9% smaller. In the measured cell, the relaxed fractional coordinates put every atom within 0.10 Å of its measured place.", "Measured: density 3.29 g/cm³ (orthorhombic).", "Measured: volume 15.63 Å³/atom (diffraction)."], "structure": {"cell": {"a": 7.867, "b": 18.039, "c": 7.859}, "sites": [["K", "8c", 0.0758, 0.1848, 0.0761], ["Sb", "8c", 0.0738, 0.1071, 0.5503], ["N", "8c", 0.1295, 0.0045, 0.1426], ["O", "8c", 0.0238, 0.0395, 0.2286], ["O", "8c", 0.1508, 0.5647, 0.6721], ["O", "8c", 0.2123, 0.0346, 0.0277], ["F", "8c", 0.0829, 0.6843, 0.039], ["F", "8c", 0.1229, 0.1795, 0.7286], ["F", "8c", 0.2373, 0.1577, 0.4034]], "relaxed_in": "r²SCAN", "before_relaxation": {"source": "a measured one from the Crystallography Open Database", "space_group": "Pbca", "cell": {"a": 7.861, "b": 18.092, "c": 7.911}, "sites": [["K", "8c", 0.0707, 0.184, 0.0739], ["Sb", "8c", 0.0707, 0.1078, 0.553], ["N", "8c", 0.131, 0.0033, 0.149], ["O", "8c", 0.027, 0.039, 0.233], ["O", "8c", 0.152, 0.5641, 0.678], ["O", "8c", 0.211, 0.0321, 0.031], ["F", "8c", 0.0883, 0.6825, 0.036], ["F", "8c", 0.115, 0.1798, 0.7283], ["F", "8c", 0.2311, 0.16, 0.4124]]}}, "notes_on_the_results": {"notes": ["Through its 1 O and 3 F, Sb shares a corner with 1 N. Through its 3 O, N shares a corner with 1 Sb. That count leaves out K.", "The formation energy is relative to bcc K, rhombohedral Sb, N₂ molecules, O₂ molecules and F₂ molecules.", "The relaxed crystal is itself among the listed phases, one from the Materials Project, and the Materials Project or the COD lists a sample in its space group.", "No moments survive from a start with parallel spins.", "The band gap is indirect, from Γ to the zone-boundary point k = (0.5, 0, 0). The least direct gap lies at Γ. Here k is in the reciprocal axes of the conventional cell."]}, "run_times": {"relaxation_and_ground_state": ["The learned potential PET-MAD, first guess at the structure, which DFT may not use (72 atoms): 18 s on 4 vCPUs (Intel Xeon).", "r²SCAN single point, 3 runs (72 atoms): from 8 s (8 k-points) to 23 s (32 k-points) on 16 vCPUs (AMD EPYC), summing to 52 s.", "r²SCAN relaxation (72 atoms, 8 k-points, 10 steps): 36 s on 16 vCPUs (AMD EPYC).", "r²SCAN single point with band energies, 2 runs (72 atoms, 8 k-points): 18 s (bands at 16 k-points) and 33 s (bands at 33 k-points) on 16 vCPUs (AMD EPYC).", "r²SCAN+SOC single point with band energies, 2 runs (72 atoms, 8 k-points, bands at 15 k-points): 82 to 95 s each on 16 vCPUs.", "Together these used 85 vCPU-minutes."]}}